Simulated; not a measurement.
{"fragment": "H", "formula": "H", "covered_by": "Cl*, 7 in the cell, or 7.7 a nm²", "face": "CoAl(110)", "about": "Part of a network of reactions for the thermal atomic layer deposition of CoAl on itself. The slab was cut from the crystal at rev-vdW-DF2's lattice (a = 2.839 Å), and is 6.2 Å thick, with its lowest 50% of atoms held and Al and Co outermost. It's the face that NiAl and RhAl have lowest in rev-vdW-DF2, and its surface energy is 5% above that of CoAl's own lowest, (210), at the middle of the film's range of chemical potentials. In rev-vdW-DF2's tests of this slab with Cl, CO and an adatom, a finer k-mesh than the energies' moved an energy of adsorption by up to 0.02 eV (0.8%), a wider cell (where the site was the same) by 0.006 eV (0.3%), and more held layers by 0.04 eV (1.9%), where the percentages are of those energies' mean size. The clean slab has no moment in rev-vdW-DF2, but r²SCAN+rVV10 has a magnetic state that is 41 meV an atom lower, which isn't used.", "method": "Plane-wave PAW DFT in our DFT code. rev-vdW-DF2 made the structures and vibrations, from starts that learned potentials proposed, and r²SCAN+rVV10, optB88-vdW and RPBE are single points on those structures. optB88-vdW is close kin to rev-vdW-DF2, so their agreement shows little. RPBE has no dispersion, so it binds large fragments too weakly, to the slab and to each other. A star marks what is adsorbed. Energies are electronic, with no zero-point energy unless they say so. PET-MAD ran with D3 dispersion. The slab is Al32Co32, with its lowest 32 atoms held, in a cell of 0.91 nm² by 22.5 Å, with a dipole correction. Its k-mesh is 2×2 shifted for structures and 3×3 shifted for energies, which are extrapolated from a Gaussian smearing of 0.2 eV. Each energy had a search for lower electronic states. rev-vdW-DF2's also tested for a magnet, and the other methods have spin only where it found one. In a bond or a structure the slab's atoms are marked (s) and the layer's (l), and z is from the slab's highest atom under the layer alone. Atoms count as bonded within 1.22 times the sum of their covalent radii plus 0.1 Å, and hollows of different stacking aren't told apart. Wavenumbers are with the slab held still, so by the reduced mass the stretch of a bond to one of its atoms is too low, by up to about half where that atom is much the lighter. The layer is held still too, so the stretch of a heavy atom's bond to one of its light atoms can be several times too low. The layer's copies are spectators, and whatever the equation names is added to them. Every structure has that same count, which stay whole on the slab but are arranged anew, and its energy is taken against the layer alone, as its own search arranged it, which needn't be the lowest way. What is added can squeeze the spectators into the rest of a small cell, which can cost more than on a wide face at this coverage. Only a metal atom that is added, bare or in a complex, may bond to spectators, and not if one of its ligands is their like. Any other bond to one counts as another species, and so as another step. Whether such a layer would form, or last at a process's temperature, isn't tested here.", "the_layer_alone_in_rev-vdW-DF2": {"copies_by_their_bonds": {"Cl to 2 Al and 1 Co": 6, "Cl to 1 Al and 2 Co": 1}}, "known_errors": ["Against 9 binding energies of H, O and small molecules on Ru, Rh and Ir, derived from measurements, the mean absolute error was 0.33 eV (29% of the mean size) in rev-vdW-DF2, 0.49 (43%) in r²SCAN+rVV10, 0.33 (29%) in optB88-vdW and 0.29 (25%) in RPBE. In rev-vdW-DF2, all of them were too strong. RPBE's error is mostly that of NH₃ and two alkanes, which it binds too weakly or not at all. In rev-vdW-DF2, 7 differences between them of over 0.2 eV (0.61 on average) were 25% off, and 100% had the right sign. So rev-vdW-DF2 missed our pass mark (0.2 eV and 25%, with differences under 50% off and 85% right in sign). Trends between faces are barely tested. No measured case had a halogen, a precursor or a large ligand, or was on Mo or a compound.", "That check is of clean faces. Among spectators only two values were checked, water's binding among O on Ru and CO's barrier to burning among O on Rh (with 0.44 of a layer, against the measured 0.5), and the mean absolute error was 0.18 eV (20% of the mean size) in rev-vdW-DF2, 0.33 (37%) in r²SCAN+rVV10, 0.18 (21%) in optB88-vdW and 0.27 (30%) in RPBE. These are too few for a pass.", "A lower arrangement may exist. A fragment that is no step's reactant has seldom had such a start.", "Of 161 random states and tops on covered faces, a search twice as long from another seed found one lower by over 0.1 eV for 29 (18%), by 1.12 eV at most, and only a higher one for 25. It found one for 1 of the 2 that had none.", "In 14 random cases with no spin in the narrower cells, VASP's r²SCAN+rVV10 gave the saddles' heights over their two ends within 0.008 eV of this program's on average (1.0% of their mean size), and 0.04 eV at worst."], "search": "The learned potential PET-MAD relaxed 72 starts, and then 32 changes to the lowest. Some were set aside, as it bonded to a spectator (12 starts). Another learned potential relaxed the lowest again. DFT relaxed 5 of the proposed structures.", "reaction": "0.5 H2(g) → H*", "its_energy_eV": {"covered": {"rev-vdW-DF2": -0.5, "r²SCAN+rVV10": -0.68, "optB88-vdW": -0.45, "RPBE": -0.34, "range": "0.34 eV, 69% of their mean size (0.23 eV without RPBE)", "signs": "agree"}, "clean": {"rev-vdW-DF2": -0.74, "r²SCAN+rVV10": -0.85, "optB88-vdW": -0.68, "RPBE": -0.6}}, "rise_from_the_clean_face_eV": {"rev-vdW-DF2": 0.24, "r²SCAN+rVV10": 0.18, "optB88-vdW": 0.22, "RPBE": 0.26, "range": "0.08 eV, 36% of their mean size (0.06 eV without RPBE)", "signs": "agree"}, "in_rev-vdW-DF2": {"bonded": "H to 1 Al and 2 Co", "bonded_on_the_clean_face": "H to 2 Co", "bonds_to_the_slab_Å": {"H1–Co(s)": [1.66, 1.71], "H1–Al(s)": [1.88]}, "bader_charge_e": -0.45, "work_function_eV": {"the_layer_alone": 5.37, "with_it": 5.41}, "wavenumbers_cm-1": "770 1057 1284", "to_the_nearest_spectators_Å": ["H1–Cl(l) 2.66", "H1–Cl(l) 3.09", "H1–Cl(l) 3.28"], "structure_Å": "H1 0.00 0.00 0.66; Al(s) 1.43 -0.93 -0.11; Co(s) 0.56 1.37 -0.19; Co(s) -1.05 -0.97 -0.19; Cl(l) 0.03 2.36 1.87; Cl(l) -2.24 -1.89 1.64; Cl(l) 3.09 -0.12 1.75"}, "run_times": ["a search for a fragment's layers with the learned potential PET-MAD (80 atoms): 1,915 s on 16 vCPUs (AMD EPYC).", "anneals by molecular dynamics, and relaxations with a learned potential, and not DFT (71 atoms): 99 s on one shared H100.", "relaxations with a learned potential, and not DFT, 2 runs (71 to 72 atoms): 1 s each on one shared H100.", "rev-vdW-DF2 relaxation of a slab in our DFT code, 9 runs (71 to 72 atoms): 44 to 139 s each on 16 vCPUs (AMD EPYC, Intel Xeon).", "rev-vdW-DF2 single point on a slab in our DFT code, with a search for lower electronic states, 3 runs (71 to 72 atoms): 15 to 1,984 s each on 16 vCPUs (AMD EPYC, Intel Xeon).", "a search for a fragment's poses with the learned potential PET-MAD (65 atoms): 48 s on 16 vCPUs (AMD EPYC).", "a search for a fragment's poses among spectators with the learned potential PET-MAD (72 atoms): 188 s on 16 vCPUs (AMD EPYC).", "r²SCAN+rVV10 single point on a slab in our DFT code, with a search for lower electronic states, 2 runs (71 to 72 atoms): 68 to 97 s each on 16 vCPUs (AMD EPYC).", "optB88-vdW single point on a slab in our DFT code, with a search for lower electronic states, 2 runs (71 to 72 atoms): 24 to 42 s each on 16 vCPUs (AMD EPYC).", "RPBE single point on a slab in our DFT code, with a search for lower electronic states, 2 runs (71 to 72 atoms): 35 to 45 s each on 16 vCPUs (AMD EPYC, Intel Xeon).", "rev-vdW-DF2 force constants of an adsorbate by finite differences in our DFT code (72 atoms): 99 s on 16 vCPUs (Intel Xeon)."]}